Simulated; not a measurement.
{"formula": "ScZrAu6", "space_group": "Pmm2", "property": "plasma frequency and Fermi velocity", "method": {"name": "r²SCAN", "program": "The DFT code and BoltzTraP2 26.3.1", "known_error": "In our tests on 28 metals, its plasma frequencies missed the measured ones by 13% in the median and were mostly too high, most of all in the magnets Fe and FeSn, at 1.7 and 2.6 times the measured."}, "notes": ["BoltzTraP2 interpolated the bands from 1600 irreducible k-points. The sums over the Fermi surface are at 300 K, without spin–orbit coupling. The plasma frequency is Drude's, unscreened. All electrons are taken to have one mean free path λ, which isn't calculated. Correlations that make electrons heavier are left out."], "values": {"plasma_frequency_eV": 4.11, "rms_fermi_velocity_1e5_m_per_s": 5.5, "resistivity_times_mean_free_path_1e-16_ohm_m2": 17.3, "lowest_plasma_frequency_eV": 3.73, "highest_plasma_frequency_eV": 4.77, "resistivity_times_mean_free_path_along_best_axis_1e-16_ohm_m2": 13.3, "resistivity_times_mean_free_path_along_worst_axis_1e-16_ohm_m2": 21.6}, "structure": {"cell": {"a": 4.855, "b": 6.009, "c": 4.965}, "sites": [["Sc", "1a", 0, 0, 0], ["Zr", "1d", 0.5, 0.5, 0.312], ["Au", "1b", 0, 0.5, 0.999], ["Au", "1c", 0.5, 0, 0.3129], ["Au", "2g", 0, 0.2519, 0.4935], ["Au", "2h", 0.5, 0.247, 0.8174]], "relaxed_in": "r²SCAN", "starting_structure": "a calculated one from the Open Quantum Materials Database"}, "ground_state": {"method": "r²SCAN", "program": "dft", "energy_above_hull_meV_per_atom": 2, "magnetic_order": "none"}, "notes_on_the_results": {"notes": ["The plasma frequency is 4.77 eV along b, 3.75 along c and 3.73 along a, with a root mean square of 4.11. On their own k-mesh, these sums have 0.39 states per eV and atom at the Fermi level.", "The resistivity times λ is 13.3 × 10⁻¹⁶ Ω m² along b, 19.2 along c and 21.6 along a, with a harmonic mean of 17.3."]}, "run_times": {"this_property": ["r²SCAN single point with band energies (8 atoms, 300 k-points, bands at 96 k-points): 37 s on 4 vCPUs (AMD EPYC).", "r²SCAN single point with band energies, 7 runs (8 atoms, 300 k-points): from 16 s (bands at 320 k-points) to 36 s (bands at 800 k-points) on 16 vCPUs (AMD EPYC), summing to 3.1 min.", "BoltzTraP2, band interpolation and Boltzmann transport, 4 runs (8 atoms): from 6 s (5 bands, 96 irreducible k-points) to 25 s (6 bands, 1,600 irreducible k-points) on 4 vCPUs (AMD EPYC), summing to 47 s.", "Together these used 55 vCPU-minutes."]}}